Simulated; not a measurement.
{"formula": "ReMnIr6", "space_group": "P4/mmm", "property": "relaxed structure and formation energy", "method": {"name": "r²SCAN", "program": "dft", "known_error": "On magnetic metals in our tests, it missed measured formation enthalpies by 0.08 eV per atom and volumes by 2% on average. Its competing phases and elements may have used any of our builds. Put on one zero, their energies agreed within 0.13 meV per atom in nine of ten, but about one magnetic run in fifty ended in another state."}, "notes": ["A learned potential took the relaxation's first steps, and DFT finished it. No distortion of lower symmetry was looked for, except any that an order of spins or orbitals brings, so the crystal may be unstable against one.", "The values with spin–orbit coupling rest on a further run, with no atom moved and the spins started along c. All the others leave it out.", "The hull is built from a list of measured and predicted phases of these elements, in the same method. Most of those were relaxed by a learned potential and then loosely by DFT, which in a few left the potential's cell as it was.", "In our tests the cohesive energies of 22 transition metals missed by 0.4 eV per atom on average, and a compound carries its elements' errors in proportion.", "The states at the Fermi level are averaged over about 0.1 eV.", "A label such as Ir1 counts that element's sites, in the structure's order.", "The formation energy is relative to hcp Re, antiferromagnetic δ-Mn (lower in r²SCAN than its usual form) and fcc Ir.", "r²SCAN can give a metal moments that are too large, or that the real one lacks, and can choose the wrong order."], "structure": {"cell": {"a": 3.836, "c": 7.696}, "sites": [["Re", "1a", 0, 0, 0], ["Mn", "1b", 0, 0, 0.5], ["Ir", "1c", 0.5, 0.5, 0], ["Ir", "1d", 0.5, 0.5, 0.5], ["Ir", "4i", 0, 0.5, 0.2452]], "relaxed_in": "r²SCAN", "before_relaxation": {"source": "a calculated one from the Alexandria database", "space_group": "P4/mmm", "cell": {"a": 3.859, "c": 7.734}, "sites": [["Re", "1a", 0, 0, 0], ["Mn", "1b", 0, 0, 0.5], ["Ir", "1c", 0.5, 0.5, 0], ["Ir", "1d", 0.5, 0.5, 0.5], ["Ir", "4i", 0, 0.5, 0.2471]]}}, "values": {"formation_energy_eV_per_atom": -0.242, "energy_above_hull_meV_per_atom": 0, "cohesive_energy_eV_per_atom": 6.93, "band_gap_eV": 0.0, "states_at_fermi_level_per_eV_per_atom": 0.61, "unenhanced_sommerfeld_coefficient_mJ_per_K2_per_mol_of_atoms": 1.43, "density_g_per_cm3": 20.45, "volume_Å3_per_atom": 14.15, "magnetic_order": "antiferromagnetic", "kind_of_order_is_decided_in_this_method": true, "net_moment_μB_per_formula_unit": 0.0, "formation_energy_with_spin_orbit_eV_per_atom": -0.235, "band_gap_with_spin_orbit_eV": 0.0, "states_at_fermi_level_with_spin_orbit_per_eV_per_atom": 0.63, "dimensions_of_bonding": 3, "is_polar": false, "nearest_neighbours_Å": {"Ir–Ir": 2.69, "Re–Ir": 2.69, "Mn–Ir": 2.71}, "neighbours": {"Re": "12 Ir (8 at 2.69 and 4 at 2.71 Å) [cuboctahedron]", "Mn": "12 Ir (4 at 2.71 and 8 at 2.74 Å) [cuboctahedron]", "Ir1": "8 Ir at 2.69 Å and 4 Re at 2.71 Å [cuboctahedron]", "Ir2": "4 Mn at 2.71 Å and 8 Ir at 2.74 Å [cuboctahedron]", "Ir3": "2 Re at 2.69 Å, 8 Ir (2 at 2.69, 4 at 2.71 and 2 at 2.74 Å) and 2 Mn at 2.74 Å [cuboctahedron]"}, "shortest_distances_of_other_pairs_Å": {"Re–Re": 3.84, "Mn–Mn": 3.84, "Re–Mn": 3.85}, "lowest_mixture_of_other_formulas": [{"formula": "ReIr8", "space_group": "I4/mmm", "share_of_atoms": 0.562, "formation_energy_eV_per_atom": -0.11, "structure_is_from": "Alexandria"}, {"formula": "MnIr", "space_group": "P4/mmm", "share_of_atoms": 0.25, "formation_energy_eV_per_atom": -0.471, "structure_is_by_analogy": true}, {"formula": "ReIr2", "space_group": "Cmcm", "share_of_atoms": 0.188, "formation_energy_eV_per_atom": -0.251, "structure_is_from": "Alexandria"}], "energy_above_that_mixture_meV_per_atom": -16}, "notes_on_the_results": {"notes": ["Another structure of this formula, one from OQMD in space group P-6m2, lies 12 meV per atom above the crystal.", "The relaxed crystal is itself among the listed phases, one from Alexandria."]}, "run_times": {"relaxation_and_ground_state": ["The learned potential PET-OMat, first guess at the structure, which DFT may not use (8 atoms): 7 s on 4 vCPUs (Intel Xeon).", "r²SCAN single point, 11 runs (spin-polarised): from 11 s (8 atoms, 72 k-points) to 69 s (16 atoms, 250 k-points, light settings) on 4 vCPUs, summing to 5.2 min.", "r²SCAN relaxation, 2 runs (8 atoms, spin-polarised): 31 s (810 k-points, 3 steps) and 32 s (384 k-points, 5 steps) on 4 vCPUs (Intel Xeon 6975P-C).", "r²SCAN relaxation (16 atoms, 392 k-points, spin-polarised, 4 steps): 29 s on 16 vCPUs (AMD EPYC 9R45).", "r²SCAN single point with band energies (16 atoms, 392 k-points, bands at 111 k-points, spin-polarised): 4.5 min on 4 vCPUs (Intel Xeon Platinum 8175M).", "r²SCAN single point with density of states (16 atoms, 98 k-points, 784-point k-mesh for the density of states, spin-polarised): 71 s on 4 vCPUs (Intel Xeon 6975P-C).", "r²SCAN+SOC single point with density of states (16 atoms, 98 k-points, 784-point k-mesh for the density of states): 7.2 min on 4 vCPUs (Intel Xeon Platinum 8124M).", "Together these used 85 vCPU-minutes."]}}